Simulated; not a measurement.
{"formula": "Zr2Fe3Ni4", "space_group": "C2/m", "property": "plasma frequency and Fermi velocity", "method": {"name": "r²SCAN", "program": "The DFT code and BoltzTraP2 26.3.1", "known_error": "In our tests on 28 metals, its plasma frequencies missed the measured ones by 13% in the median and were mostly too high, most of all in the magnets Fe and FeSn, at 1.7 and 2.6 times the measured."}, "notes": ["BoltzTraP2 interpolated the bands from 1290 irreducible k-points. The sums over the Fermi surface are at 300 K, without spin–orbit coupling. The plasma frequency is Drude's, unscreened. All electrons are taken to have one mean free path λ, which isn't calculated. Correlations that make electrons heavier are left out.", "These are the figures of the magnetic order that is given, and can change much with that order.", "The remaining notes are on the crystal's structure and ground state.", "r²SCAN puts the magnetic metals Cr, Fe and Co too low in energy beside many of their compounds, so one that has been made can seem unstable, most of all where that element is among its competing phases.", "r²SCAN can give a metal moments that are too large, or that the real one lacks, and can choose the wrong order."], "caution": "The crystal's structure or ground state is in some doubt; see the notes after the results.", "structure": {"cell": {"a": 4.716, "b": 8.327, "c": 6.417, "beta": 108.35}, "sites": [["Zr", "4i", 0.3751, 0, 0.7181], ["Fe", "2a", 0, 0, 0], ["Fe", "4e", 0.25, 0.25, 0], ["Ni", "8j", 0.1425, 0.1649, 0.3404]], "relaxed_in": "r²SCAN", "starting_structure": "a calculated one, made by putting other elements into a structure from the Materials Project or the Crystallography Open Database and relaxing it with the learned potential PET-OMat"}, "values": {"plasma_frequency_eV": 3.13, "rms_fermi_velocity_1e5_m_per_s": 2.62, "resistivity_times_mean_free_path_1e-16_ohm_m2": 15.4, "lowest_plasma_frequency_eV": 2.75, "highest_plasma_frequency_eV": 3.4, "resistivity_times_mean_free_path_along_best_axis_1e-16_ohm_m2": 13.0, "resistivity_times_mean_free_path_along_worst_axis_1e-16_ohm_m2": 18.1, "spin_polarisation_of_current_percent": 41}, "ground_state": {"method": "r²SCAN", "program": "dft", "energy_above_hull_meV_per_atom": 57, "magnetic_order": "ferromagnetic", "kind_of_order_is_decided_in_this_method": false}, "notes_on_the_results": {"notes": ["The plasma frequency is 3.40 eV at 11° from a, 3.21 at 11° from the normal to the ab plane and 2.75 along b, with a root mean square of 3.13.", "The resistivity times λ is 13.0 × 10⁻¹⁶ Ω m² at 10° from a, 16.0 at 10° from the normal to the ab plane and 18.1 along b, with a harmonic mean of 15.4.", "The mean plasma frequency is 2.63 eV for the majority spin and 1.70 eV for the minority spin, which add in squares. In these sums the two spins have 0.24 and 0.48 states per eV and atom, with root-mean-square velocities of 3.82 and 1.74 × 10⁵ m/s. With one relaxation time, the current's spin polarisation is 41%, in favour of the majority spin.", "The remaining notes are on the crystal's structure and ground state.", "The magnetic order is undecided, since the lowest states are too close to rank with confidence."]}, "run_times": {"this_property": ["r²SCAN single point with band energies, 7 runs (9 atoms, 768 k-points, spin-polarised): from 29 s (bands at 196 k-points) to 41 s (bands at 489 k-points) on 16 vCPUs (AMD EPYC), summing to 4.2 min.", "BoltzTraP2, band interpolation and Boltzmann transport, 3 runs (9 atoms): from 6 s (14 bands, 196 irreducible k-points) to 10 s (14 bands, 1,290 irreducible k-points) on 4 vCPUs (AMD EPYC), summing to 23 s.", "Together these used 69 vCPU-minutes."]}}